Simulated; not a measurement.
{"formula": "Ca4CuAuN2", "space_group": "Amm2", "property": "plasma frequency and Fermi velocity", "method": {"name": "r²SCAN", "program": "The DFT code and BoltzTraP2 26.3.1", "known_error": "In our tests on 28 metals, its plasma frequencies missed the measured ones by 13% in the median and were mostly too high, most of all in the magnets Fe and FeSn, at 1.7 and 2.6 times the measured."}, "notes": ["BoltzTraP2 interpolated the bands from 4325 irreducible k-points. The sums over the Fermi surface are at 300 K, without spin–orbit coupling. The plasma frequency is Drude's, unscreened. All electrons are taken to have one mean free path λ, which isn't calculated. Correlations that make electrons heavier are left out."], "caution": "Some of these results are doubtful; see the notes after them.", "values": {"plasma_frequency_eV": 1.44, "rms_fermi_velocity_1e5_m_per_s": 4.19, "resistivity_times_mean_free_path_1e-16_ohm_m2": 113, "lowest_plasma_frequency_eV": 0.14, "highest_plasma_frequency_eV": 1.79, "resistivity_times_mean_free_path_along_best_axis_1e-16_ohm_m2": 68.0, "resistivity_times_mean_free_path_along_worst_axis_1e-16_ohm_m2": null}, "structure": {"cell": {"a": 4.809, "b": 3.563, "c": 18.093}, "sites": [["Ca", "2a", 0, 0, 0], ["Ca", "2a", 0, 0, 0.1804], ["Ca", "2b", 0.5, 0, 0.388], ["Ca", "2b", 0.5, 0, 0.5678], ["Cu", "2a", 0, 0, 0.8152], ["Au", "2b", 0.5, 0, 0.7517], ["N", "2a", 0, 0, 0.5916], ["N", "2b", 0.5, 0, 0.976]], "relaxed_in": "r²SCAN", "starting_structure": "a calculated one from the Open Quantum Materials Database"}, "ground_state": {"method": "r²SCAN", "program": "dft", "energy_above_hull_meV_per_atom": 56, "magnetic_order": "none"}, "notes_on_the_results": {"notes": ["The plasma frequency is 1.79 eV along a, 1.74 along b and 0.14 along c, with a root mean square of 1.44. On their own k-mesh, these sums have 0.088 states per eV and atom at the Fermi level.", "The resistivity times λ is 68.0 × 10⁻¹⁶ Ω m² along b, 84.8 along a and 6300 along c, with a harmonic mean of 113. A product of over 999 isn't given as a value, since it is only rough, and the k-mesh's noise can make it far too low.", "A plasma frequency under 0.2 eV may be mostly the k-mesh's noise.", "In this method it has few carriers, whose number rests on a slight overlap of the bands, so these figures are only rough.", "The remaining notes are on the crystal's structure and ground state.", "The ground state's bands, in r²SCAN, touch or overlap only slightly, and that functional can close a real gap."]}, "run_times": {"this_property": ["r²SCAN single point with band energies (8 atoms, 336 k-points, bands at 96 k-points): 48 s on 4 vCPUs (AMD EPYC).", "r²SCAN single point with band energies, 10 runs (8 atoms, 336 k-points): from 13 s (bands at 320 k-points) to 34 s (bands at 1,592 k-points) on 16 vCPUs (AMD EPYC), summing to 3.6 min.", "BoltzTraP2, band interpolation and Boltzmann transport, 4 runs (8 atoms, 2 bands): from 3 s (252 irreducible k-points) to 13 s (1,592 irreducible k-points) on 4 vCPUs (AMD EPYC), summing to 24 s.", "BoltzTraP2, band interpolation and Boltzmann transport (8 atoms, 2 bands, 4,325 irreducible k-points): 52 s on 32 vCPUs (AMD EPYC).", "Together these used 91 vCPU-minutes."]}}